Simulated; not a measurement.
{"formula": "C10H6N4O4S2", "space_group": "P2_1/c", "property": "band gap", "method": {"name": "HSE06, without phonons or spin–orbit coupling, but for the values that name the coupling", "program": "dft", "known_error": ""}, "notes": ["Coordinates of k are in the reciprocal axes of the conventional cell."], "structure": {"cell": {"a": 5.117, "b": 6.039, "c": 18.602, "beta": 105.33}, "sites": [["C", "4e", 0.04, 0.1553, 0.3602], ["C", "4e", 0.0476, 0.7372, 0.0794], ["C", "4e", 0.0748, 0.0372, 0.673], ["C", "4e", 0.2738, 0.1366, 0.6453], ["C", "4e", 0.3533, 0.0428, 0.5862], ["H", "4e", 0.0145, 0.1094, 0.7192], ["H", "4e", 0.1937, 0.2418, 0.3408], ["H", "4e", 0.5081, 0.12, 0.5645], ["O", "4e", 0.3075, 0.0712, 0.2261], ["O", "4e", 0.4126, 0.5847, 0.3432], ["N", "4e", 0.2405, 0.6426, 0.0533], ["N", "4e", 0.3977, 0.1606, 0.1783], ["S", "4e", 0.1155, 0.0235, 0.9627]], "relaxed_in": "r²SCAN+rVV10", "starting_structure": "a measured one from the Crystallography Open Database"}, "values": {"band_gap_eV": 2.1, "gap_type": "direct", "valence_top_at": "zone-boundary point k = (0.5, 0, 0)", "conduction_bottom_at": "zone-boundary point k = (0.5, 0, 0)", "least_direct_gap_eV": 2.1, "band_gap_with_spin_orbit_eV": 2.1}, "ground_state": {"method": "r²SCAN+rVV10", "program": "dft", "energy_above_hull_meV_per_atom": 475, "band_gap_eV": 1.44, "magnetic_order": "none"}, "notes_on_the_results": {"notes": ["Spin–orbit coupling doesn't change the gap in r²SCAN on this structure, and so is taken not to change HSE06's.", "The remaining notes are on the crystal's structure and ground state.", "Its volume ends 7% smaller than in the measured structure from which it began. The calculation leaves out thermal and zero-point expansion."]}, "run_times": {"this_property": ["HSE06 single point with band energies (52 atoms, 30 k-points, bands at 6 k-points): 44 s on 32 vCPUs (Intel Xeon).", "r²SCAN single point, 2 runs (52 atoms): 4 s (18 k-points) and 23 s (72 k-points) on 16 vCPUs.", "r²SCAN single point with band energies, 2 runs (52 atoms, 18 k-points): 6 s (bands at 5 k-points) and 12 s (bands at 36 k-points) on 16 vCPUs.", "r²SCAN+SOC single point with band energies (52 atoms, 18 k-points, with a search for the band edges over many further k-points): 26 s on 16 vCPUs (Intel Xeon).", "Together these used 42 vCPU-minutes.", "Of these, the runs added for a study of the band edges with spin–orbit coupling (methods run: r²SCAN, r²SCAN+SOC) used 19 vCPU-minutes.", "A calculation may also rest on runs that weren't added for it."]}}